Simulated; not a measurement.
{"formula": "CsRbNiCl4", "space_group": "P2_1/m", "property": "electric field gradients and quadrupole couplings", "method": {"name": "r²SCAN+U+rVV10 (U = 2.4 eV on Ni)", "program": "our DFT code", "known_error": "In our tests on 74 crystals, none a known magnet or with a U, 83 quadrupole couplings lay typically 10% from the measured ones, but small ones can be far off, and in four salts with nearly degenerate d orbitals Fe's Mössbauer splittings were mostly 1.6 to 3 times too large."}, "notes": ["The gradients are for atoms at rest. Vzz is the tensor's principal value of largest size. A coupling is the size of eQVzz/h, for the isotope's tabulated quadrupole moment Q (Stone, IAEA, INDC(NDS)-0833, 2021). A site's number counts its element's sites in the structure's order.", "The gradient at Ni is less sure than the known error says. In our repeats of gradients over 0.3 × 10²¹ V/m² that passed our other checks, our DFT code's and VASP's sizes differed by over a quarter at 17 of 48 sites of Ni and 12 of 44 of Ir, against 4% of all others.", "The gradients are those of the magnetic state, whose order, uneven filling of the orbitals or slight distortion can give a site a gradient or an asymmetry that the structure's symmetry forbids. Where it makes a site's atoms differ, the largest is given. An NQR line leaves out the hyperfine field of that order, which would split it.", "The remaining notes are on the crystal's structure and ground state.", "In our tests on five chlorides and bromides, the gap in r²SCAN with a U was up to 1.5 eV too narrow.", "r²SCAN+U+rVV10 can choose the wrong magnetic order, or give one to a crystal that really has none."], "caution": "Some of these results are doubtful; see the notes after them.", "structure": {"cell": {"a": 6.478, "b": 7.076, "c": 9.545, "beta": 104.98}, "sites": [["Cs", "2e", 0.2343, 0.25, 0.4078], ["Rb", "2e", 0.6629, 0.25, 0.9657], ["Ni", "2e", 0.1018, 0.25, 0.7885], ["Cl", "2e", 0.1871, 0.25, 0.0357], ["Cl", "2e", 0.7695, 0.25, 0.6411], ["Cl", "4f", 0.2781, -0.002, 0.7338]], "relaxed_in": "r²SCAN+U+rVV10 (U = 2.4 eV on Ni)", "starting_structure": "a calculated one from the Alexandria database"}, "values": {"sites": {"Cs": {"Vzz_1e21_V_per_m2": 3.34, "asymmetry": 0.01, "isotope": "133Cs", "quadrupole_coupling_size_MHz": 0.277, "highest_NQR_line_MHz": 0.059}, "Rb": {"Vzz_1e21_V_per_m2": -2.72, "asymmetry": 0.96, "isotope": "87Rb", "quadrupole_coupling_size_MHz": 8.77, "highest_NQR_line_MHz": 5.01}, "Ni": {"Vzz_1e21_V_per_m2": 4.4, "asymmetry": 0.72, "isotope": "61Ni", "quadrupole_coupling_size_MHz": 17.2, "highest_NQR_line_MHz": 9.33}, "Cl1": {"Vzz_1e21_V_per_m2": 8.31, "asymmetry": 0.02, "Vzz_axis": "towards a neighbouring Ni", "isotope": "35Cl", "quadrupole_coupling_size_MHz": 16.4, "highest_NQR_line_MHz": 8.21}, "Cl2": {"Vzz_1e21_V_per_m2": 7.89, "asymmetry": 0.05, "Vzz_axis": "towards a neighbouring Ni", "isotope": "35Cl", "quadrupole_coupling_size_MHz": 15.6, "highest_NQR_line_MHz": 7.8}, "Cl3": {"Vzz_1e21_V_per_m2": 10.3, "asymmetry": 0.05, "Vzz_axis": "towards a neighbouring Ni", "isotope": "35Cl", "quadrupole_coupling_size_MHz": 20.4, "highest_NQR_line_MHz": 10.2}}}, "ground_state": {"method": "r²SCAN+U+rVV10", "program": "our DFT code", "energy_above_hull_meV_per_atom": 67, "magnetic_order": "antiferromagnetic"}, "notes_on_the_results": {"notes": ["By Löwdin's projections, Cl1's p orbital along the axis of Vzz holds 1.79 electrons, and the two across it 1.94 each on average; Cl2's p orbital along the axis of Vzz holds 1.79 electrons, and the two across it 1.89 each on average; Cl3's p orbital along the axis of Vzz holds 1.76 electrons, and the two across it 1.91 each on average. These counts move charge from anions to cations, so they compare only between sites with like neighbours, and to about 0.03 electron. In our tests an imbalance of under 0.2 electron followed the gradient poorly.", "Where the asymmetry is near 1, Vzz's sign and axis say little.", "The remaining notes are on the crystal's structure and ground state.", "The electrons with a U may settle in several states, and this is the lowest that a search found in this cell."]}, "run_times": {"this_property": ["Our DFT code, r²SCAN+U+rVV10 single point with electric field gradients (28 atoms, 48 k-points, spin-polarised): 50 s on 16 vCPUs (AMD EPYC).", "Our DFT code, r²SCAN+U+rVV10 single point (28 atoms, 48 k-points, spin-polarised): 2.5 min on 16 vCPUs (Intel Xeon).", "Together these used 53 vCPU-minutes."]}}